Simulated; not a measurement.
{"formula": "Cs4Au2Te", "space_group": "I-42d", "property": "electric field gradients and quadrupole couplings", "method": {"name": "r²SCAN", "program": "dft", "known_error": "These runs use's own PAW data, which differ from the ground state's."}, "notes": ["The gradients are for atoms at rest. Vzz is the tensor's principal value of largest size. A coupling is the size of eQVzz/h, for the isotope's tabulated quadrupole moment Q (Stone, IAEA, INDC(NDS)-0833, 2021).", "Spin–orbit coupling is left out, which can move the gradients at and beside Au and Te. In our tests it moved some heavy elements' by next to nothing, and Bi's in Bi₂Se₃ by over half.", "The remaining notes are on the crystal's structure and ground state.", "In an intermetallic compound, boride, carbide or silicide of a transition metal, the gap in r²SCAN can be too wide as well as too narrow.", "With spin–orbit coupling a gap in r²SCAN is usually too narrow, so it needn't be nearer the real one than the gap without."], "caution": "Some of these results are doubtful; see the notes after them.", "structure": {"cell": {"a": 10.996, "c": 11.013}, "sites": [["Cs", "16e", 0.0755, 0.1728, 0.2985], ["Au", "8d", 0.3788, 0.25, 0.125], ["Te", "4a", 0, 0, 0]], "relaxed_in": "r²SCAN", "starting_structure": "a calculated one from the Alexandria database"}, "values": {"sites": {"Cs": {"Vzz_1e21_V_per_m2": -6.58, "asymmetry": 0.63, "isotope": "133Cs", "quadrupole_coupling_size_MHz": 0.546, "highest_NQR_line_MHz": 0.112}, "Au": {"Vzz_1e21_V_per_m2": 1.78, "asymmetry": 0.88, "Vzz_axis": "at 46° to its shortest bond (to Cs)", "isotope": "197Au", "quadrupole_coupling_size_MHz": 23.6, "highest_NQR_line_MHz": 13.2}, "Te": {"Vzz_1e21_V_per_m2": 0.42, "asymmetry": 0.0}}}, "ground_state": {"method": "r²SCAN", "program": "dft", "energy_above_hull_meV_per_atom": 26, "magnetic_order": "none"}, "notes_on_the_results": {"notes": ["By Löwdin's projections in the DFT code, Au's d orbitals hold 9.85 electrons, and dxy + dx²−y² − (dxz + dyz)/2 − dz² is 0.00, with z along the axis of Vzz. These counts move charge from anions to cations, so they compare only between sites with like neighbours, and to about 0.03 electron. A positive imbalance makes Vzz more positive, but uneven p orbitals, which aren't counted, often outweigh it.", "The gradient at Au is less sure than the known error says. Those of linear gold(I) were 11 to 38% too small, and those of square-planar gold(III) up to 1.9 mm/s off, most of all where the measured one is near zero.", "Where the asymmetry is near 1, Vzz's sign and axis say little."]}, "run_times": {"this_property": ["r²SCAN single point with electric field gradients (14 atoms, 4×4×4 k-mesh): 27 s on 4 vCPUs (Intel Xeon).", "r²SCAN single point (14 atoms, 4×4×4 k-mesh): 65 s on 4 vCPUs (Intel Xeon).", "Together these used 6.1 vCPU-minutes."]}}